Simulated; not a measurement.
{"formula": "Zr6C4As", "space_group": "Cmcm", "property": "relaxed structure and formation energy", "method": {"name": "r²SCAN", "program": "dft", "known_error": "On alloys and other crystals with few anions or none in our tests, it missed measured formation enthalpies by 0.05 eV per atom and volumes by 1.5% on average. Its competing phases and elements may have used any of our builds. Put on one zero, their energies agreed within 0.13 meV per atom in nine of ten, but about one magnetic run in fifty ended in another state."}, "notes": ["A learned potential took the relaxation's first steps, and DFT finished it. No distortion of lower symmetry was looked for, except any that an order of spins or orbitals brings, so the crystal may be unstable against one.", "The hull is built from a list of measured and predicted phases of these elements, in the same method. Most of those were relaxed by a learned potential and then loosely by DFT, which in a few left the potential's cell as it was.", "In our tests the cohesive energies of 22 transition metals missed by 0.4 eV per atom on average, and a compound carries its elements' errors in proportion.", "The states at the Fermi level are averaged over about 0.1 eV.", "A label such as Zr1 counts that element's sites, in the structure's order.", "Our list of phases has no other structure of this formula, so none was compared."], "structure": {"cell": {"a": 3.425, "b": 11.143, "c": 17.459}, "sites": [["Zr", "4a", 0, 0, 0], ["Zr", "4c", 0, 0.1532, 0.25], ["Zr", "8f", 0, 0.2747, 0.5777], ["Zr", "8f", 0, 0.462, 0.1511], ["C", "8f", 0, 0.0898, 0.1238], ["C", "8f", 0, 0.3609, 0.0401], ["As", "4c", 0, 0.8377, 0.25]], "relaxed_in": "r²SCAN", "before_relaxation": {"source": "a guess, made by putting other elements into another crystal's structure, and relaxing or resizing it with learned potentials", "space_group": "Cmcm", "cell": {"a": 3.426, "b": 11.141, "c": 17.435}, "sites": [["Zr", "4a", 0, 0, 0], ["Zr", "4c", 0, 0.152, 0.25], ["Zr", "8f", 0, 0.2769, 0.5786], ["Zr", "8f", 0, 0.4588, 0.1512], ["C", "8f", 0, 0.0884, 0.1238], ["C", "8f", 0, 0.3606, 0.0396], ["As", "4c", 0, 0.8368, 0.25]]}}, "values": {"formation_energy_eV_per_atom": -1.064, "energy_above_hull_meV_per_atom": 0, "cohesive_energy_eV_per_atom": 7.2, "band_gap_eV": 0.0, "states_at_fermi_level_per_eV_per_atom": 0.18, "unenhanced_sommerfeld_coefficient_mJ_per_K2_per_mol_of_atoms": 0.41, "density_g_per_cm3": 6.68, "volume_Å3_per_atom": 15.14, "magnetic_order": "none", "dimensions_of_bonding": 3, "is_polar": false, "nearest_neighbours_Å": {"Zr–C": 2.24, "Zr–As": 2.68}, "neighbours": {"Zr1": "6 C (2 at 2.38 and 4 at 2.41 Å) and 12 Zr at 3.17 to 3.42 Å [ZrC₆ octahedron]", "Zr2": "2 C at 2.31 Å (144° apart), 2 As at 2.68 Å and 10 Zr (4 at 3.23, 2 at 3.42 and 4 at 3.55 Å) [1 more As at 3.52 Å]", "Zr3": "5 C (1 at 2.27, 2 at 2.38 and 2 at 2.42 Å), 12 Zr at 3.20 to 3.55 Å and 1 As at 3.26 Å [ZrC₅As octahedron, uneven bonds, angles 86 to 92°]", "Zr4": "3 C (1 at 2.24 and 2 at 2.28 Å), 2 As at 2.80 Å and 10 Zr at 3.17 to 3.45 Å", "C1 and C2": "6 Zr at 2.24 to 2.42 Å", "As": "8 Zr (2 at 2.68, 4 at 2.80 and 2 at 3.26 Å)"}, "lowest_mixture_of_other_formulas": [{"formula": "ZrC", "space_group": "Fm-3m", "share_of_atoms": 0.545, "formation_energy_eV_per_atom": -1.003, "structure_is_from": "the Materials Project"}, {"formula": "Zr3CAs", "space_group": "Cmcm", "share_of_atoms": 0.455, "formation_energy_eV_per_atom": -1.101, "structure_is_from": "Alexandria"}], "energy_above_that_mixture_meV_per_atom": -16}, "notes_on_the_results": {"notes": ["Through its 2 to 6 C and 0 to 2 As, each Zr shares edges with 6 to 12 Zr, and corners with 6 to 12 Zr (Zr–C/As–Zr 80 to 179°).", "The formation energy is relative to ω-Zr (lower in r²SCAN than its usual form), graphite and black As (not its usual form).", "The relaxed crystal is itself among the listed phases, one built by analogy with a form of Ti₆C₄As.", "No lower state came from starting with parallel spins."]}, "run_times": {"relaxation_and_ground_state": ["The learned potential PET-MAD, first guess at the structure, which DFT may not use (22 atoms): 8 s on 4 vCPUs (AMD EPYC).", "r²SCAN single point, 2 runs (22 atoms): 20 s (120 k-points, light settings) and 24 s (40 k-points, spin-polarised) on 4 vCPUs (AMD EPYC).", "r²SCAN single point, 3 runs (22 atoms): from 12 s (120 k-points, spin-polarised, light settings) to 15 s (300 k-points) on 16 vCPUs (AMD EPYC), summing to 42 s.", "r²SCAN relaxation (22 atoms, 225 k-points, 5 steps): 26 s on 16 vCPUs (AMD EPYC).", "r²SCAN single point with band energies (22 atoms, 160 k-points, bands at 143 k-points): 29 s on 16 vCPUs (AMD EPYC).", "Together these used 29 vCPU-minutes."]}}